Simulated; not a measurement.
{"formula": "Y5Co2Ag2", "space_group": "P-1", "property": "orbital make-up of the electronic states", "method": {"name": "r²SCAN, with Löwdin's projections of the states", "program": "our DFT code", "known_error": "In our tests on 61 crystals, our DFT code and VASP agreed within 0.05 eV on a centre and 1 point on a share nine times in ten, but another choice of orbitals often changes a share by 10 to 60% of itself, and typically moves a centre by 0.1 eV, or by 0.3 for an early metal's d and 0.7 for a metal's p."}, "notes": ["Our DFT code projects the states on free atoms' orbitals, made orthogonal by Löwdin's method, and our own script averages over energy, so counts and shares are approximate.", "A shell's centre is the mean energy of the middle 80% of its filled states, over all its element's atoms, and its marks are the means around their 10% and 90% points. Its count includes its share of the bonds, so a formally empty shell has one too.", "Energies are from the Fermi level, and states are counted down to −12 eV, or −17 for Y 4d. A shell may have gaps between its marks, so its centre is a mean and needn't be a level. Weight in a distant band can pull a mark far out, and the centre too.", "Densities of states are of both spins, and are converged to about 5%, except beside narrow peaks and in dips. Those at the Fermi level are averaged over about 0.1 eV, so beside a steep edge they take in its tail.", "The rest of the states lies in shells that aren't named, such as most elements' outer s, or in no orbital, as between the atoms. Most metals' empty p shells aren't projected on, so their neighbours' counts and shares take in part of that weight.", "The d shell of Y is wide enough to take in part of the neighbours' states, so its weight in the filled states and at the Fermi level can be too high.", "The remaining notes are on the crystal's structure and ground state.", "r²SCAN puts the magnetic metals Cr, Fe and Co too low in energy beside many of their compounds, so one that has been made can seem unstable, most of all where that element is among its competing phases.", "r²SCAN can give a metal moments that are too large, or that the real one lacks, and can choose the wrong order."], "structure": {"cell": {"a": 7.193, "b": 7.318, "c": 8.632, "alpha": 89.84, "beta": 68.73, "gamma": 89.01}, "sites": [["Y", "1a", 0, 0, 0], ["Y", "1e", 0.5, 0.5, 0], ["Y", "2i", 0.0612, 0.682, 0.271], ["Y", "2i", 0.2157, 0.1861, 0.2463], ["Y", "2i", 0.2851, 0.6811, 0.7549], ["Y", "2i", 0.4357, 0.1793, 0.7302], ["Co", "2i", 0.1064, 0.3913, 0.9965], ["Co", "2i", 0.397, 0.8918, 0.998], ["Ag", "2i", 0.177, 0.9779, 0.5602], ["Ag", "2i", 0.3188, 0.4855, 0.439]], "relaxed_in": "r²SCAN", "starting_structure": "a calculated one from the Alexandria database"}, "values": {"filled_shells": {"Y 4d": {"electrons_per_atom": 2.1, "centre_eV": -1.6, "lower_mark_eV": -4.0, "upper_mark_eV": -0.2}, "Co 3d": {"electrons_per_atom": 7.9, "centre_eV": -1.89, "lower_mark_eV": -3.2, "upper_mark_eV": -0.7}, "Ag 4d": {"electrons_per_atom": 9.7, "centre_eV": -5.26, "lower_mark_eV": -5.6, "upper_mark_eV": -4.9}}, "states_at_the_fermi_level_per_eV_per_atom": 0.82, "mean_states_per_eV_per_atom_in_ranges_from_the_fermi_level": {"−1.5 to 0 eV": 0.92, "−0.3 to 0 eV": 0.84, "0 to 0.3 eV": 0.73, "0 to 1.5 eV": 1.05}, "shares_at_the_fermi_level_percent": {"Y 4d": 60, "Co 3d": 17, "Ag 4d": 1, "the rest": 22}, "states_at_the_fermi_level_per_eV_per_atom_of_its_element": {"Y 4d": 0.89, "Co 3d": 0.62, "Ag 4d": 0.044}}, "ground_state": {"method": "r²SCAN", "program": "our DFT code", "energy_above_hull_meV_per_atom": 62, "magnetic_order": "antiferromagnetic"}, "notes_on_the_results": {"notes": ["Within 1.5 eV of the Fermi level the density of states, per eV and atom and averaged over about 0.1 eV, is highest (1.45) at +1.00 eV. Within 1.5 eV of the Fermi level it is lowest (0.69) at −0.80 eV.", "The remaining notes are on the crystal's structure and ground state.", "The crystal's relaxation began in space group Cmce with 18 atoms in the primitive cell, and didn't keep that symmetry."]}, "run_times": {"this_property": ["Our DFT code, r²SCAN single point with density of states (36 atoms, 80 k-points, 392-point k-mesh for the density of states, spin-polarised): 55 min on 16 vCPUs (Intel Xeon)."]}}